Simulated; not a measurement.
{"material": "amorphous SiO₂/largely crystalline HfO₂ with an oxide layer of 50% Ba and 50% Bi", "family": "dipole layers between amorphous silica and largely crystalline hafnia", "design": {"dopant": "Ba", "codopant": "Bi", "share": 50}, "added_cations_1e14_per_cm2": {"Ba": 3.63, "Bi": 3.63}, "method": "Learned potentials made this structure. NEP89 quenched the two films, and PET-MAD relaxed them, and then, with every mass set to 25 u, melted the middle of the stack at 5000 K, held it at 3200 K for 4.5 ps, cooled it to 1400 K in 9 ps and then to 100 K, and relaxed it. r²SCAN at 500 eV (PAW, Γ point, dipole correction) then relaxed it for up to 12 steps, towards 0.12 eV/Å. Atoms tagged 0 stayed where the potentials put them, and those tagged 2 moved as one body. The undoped stacks' and crystalline oxides' values were calculated beforehand in the DFT code, with the same PAW files. A threshold shift is the vacuum step of a blank, which is the same stack with a layer of HfO₂, less this stack's.", "check_against_measurements": "This method missed its check: for six elements, differences between mean shifts were 0.32 V off, where 0.25 was allowed and predicting no change gives 0.44. That supports a large change's direction, and not its size. The other quantities are unchecked. No measured shift was compared for Ba. No measured shift was compared for Bi.", "limits": "There is no silicon channel, gate metal or fixed charge, and the layer was put at the interface by hand. The potentials have no explicit long-range electrostatics. PET-MAD's energies favour large dipoles more than r²SCAN's do, so it probably exaggerates differences between layers. The slab's free faces can set its gap. The melt's height is fixed by an assumed volume for each oxide, which the added thickness mostly repeats.", "note": "This is one small glass. Its step scatters from glass to glass by 0.6 to 1.2 V, depending on the layer, so only the mean of many is a prediction. A state's shares are as the DFT code divides it among the atoms, and another division would give other shares.", "zero_of_the_shifts": "The blank only adds HfO₂ to HfO₂, which should shift nothing, yet its vacuum step lies 0.26 ± 0.05 V from that of the stack with no layer, for an unknown cause. So the zero of these shifts is unsure by about that much, and those from the blank were mostly more negative than the measured ones.", "threshold_shift_of_all_cells_V": {"mean": -1.156, "standard_error": 0.077, "cells": 127, "mean_from_the_stack_with_no_layer": -0.893}, "r2SCAN": {"vacuum_step_hafnia_less_silica_eV": 0.978, "slab_gap_eV": 2.902, "highest_filled_state_shares": {"O": 0.81, "Si": 0.0, "Hf": 0.05, "Ba": 0.0, "Bi": 0.13}, "lowest_empty_state_shares": {"O": 0.64, "Si": 0.33, "Hf": 0.0, "Ba": 0.02, "Bi": 0.01}, "threshold_shift_V": -2.4, "largest_force_left_eV_per_angstrom": 0.117, "dopants": {"Ba": {"effective_coordination_number": 5.66, "oxygen_bond_angstrom": 2.698, "share_of_its_oxygens_on_Si": 0.5, "share_of_its_oxygens_on_Hf": 0.62}, "Bi": {"effective_coordination_number": 3.67, "oxygen_bond_angstrom": 2.186, "share_of_its_oxygens_on_Si": 0.2, "share_of_its_oxygens_on_Hf": 0.8}}, "Si_O_Si_bridges": 42, "oxygens_on_one_Si": 12, "O_O_bonds": 0}, "structure_from_the_learned_potentials": {"cell_angstrom": [10.5, 10.5, 30.0], "elements": "O O Si O O O O O O Si Si O Si Si Si O O O Si O O O Si O O O Si Si O O Si O O O Si O Si O O Si O O O O O Si O Si O Si Si O O Si Si Si O O O O O Si O O O O Si Si O O O O Hf Hf O Hf O O Hf O Hf O O Hf Hf O Hf O Hf O O O O O O Hf O O O O O Hf O Hf O O Hf Hf O O Hf O O O O O O O O O Hf O O O O Hf O O Hf Hf Hf O O Hf O Hf Hf O O O O O Hf O O O Ba Bi Bi Bi O O O O O O O Ba Bi Ba O Ba", "tags": "100001000111110101000100000111101001000111011101100111001001000100101010111212121111222121222211111122111121212122212122121122121111222222221122111111111111111111", "positions_angstrom": [[5.114, 4.299, 10.382], [2.27, 1.735, 8.586], [4.449, 5.534, 6.388], [8.019, 7.15, 5.396], [8.524, 3.012, 6.62], [1.521, 3.787, 9.594], [5.318, 6.712, 5.648], [0.569, 9.319, 8.836], [6.514, 10.289, 7.886], [3.316, 0.842, 9.643], [8.438, 7.81, 13.267], [5.854, 8.677, 10.014], [6.894, 2.079, 14.04], [1.636, 2.665, 10.744], [6.81, 8.898, 8.704], [0.093, 4.304, 13.404], [5.598, 1.404, 6.023], [8.337, 9.041, 9.312], [6.651, 0.181, 6.288], [6.735, 7.722, 7.594], [9.37, 0.597, 8.04], [6.225, 2.306, 12.448], [8.494, 4.187, 7.733], [1.124, 5.967, 8.511], [9.398, 8.479, 7.087], [2.342, 7.92, 7.365], [1.857, 1.486, 6.998], [9.118, 3.053, 10.276], [4.866, 1.229, 10.212], [9.495, 8.936, 13.565], [9.957, 5.148, 12.209], [7.057, 4.287, 8.433], [6.402, 0.642, 14.596], [2.818, 5.676, 6.294], [5.484, 4.293, 8.778], [0.562, 6.348, 17.935], [4.62, 2.615, 6.521], [8.17, 0.663, 5.851], [8.886, 5.684, 7.317], [6.248, 9.07, 11.586], [2.297, 1.158, 10.91], [2.998, 5.804, 10.388], [1.88, 10.378, 6.766], [5.119, 9.144, 12.755], [10.487, 2.331, 10.952], [1.524, 5.366, 9.911], [4.791, 5.529, 7.984], [9.529, 6.171, 17.467], [6.928, 0.048, 11.417], [1.972, 9.331, 8.0], [1.638, 6.504, 7.045], [8.849, 4.309, 11.298], [1.597, 1.955, 18.741], [3.784, 4.728, 11.335], [9.27, 1.555, 6.716], [6.573, 7.714, 5.974], [0.55, 5.735, 11.152], [0.367, 1.914, 6.439], [4.869, 4.063, 5.789], [6.191, 3.269, 14.89], [4.868, 2.918, 8.122], [9.285, 6.987, 6.434], [3.149, 9.836, 8.992], [4.22, 5.399, 12.692], [9.59, 3.572, 8.761], [6.321, 9.27, 5.501], [6.361, 1.5, 11.032], [9.541, 9.507, 8.343], [1.302, 4.472, 16.085], [3.066, 2.214, 6.201], [1.617, 4.578, 19.41], [0.346, 6.641, 6.043], [4.956, 3.258, 20.483], [8.416, 1.558, 20.353], [8.688, 7.608, 17.258], [3.15, 0.683, 23.067], [3.126, 6.332, 21.037], [8.4, 9.775, 22.588], [4.855, 10.295, 20.185], [6.648, 7.37, 24.601], [2.522, 5.022, 17.554], [5.589, 8.468, 20.332], [5.72, 8.662, 16.127], [8.398, 4.764, 20.427], [10.149, 5.931, 23.078], [3.146, 4.557, 24.552], [8.403, 3.266, 24.174], [8.574, 5.468, 18.6], [4.901, 8.518, 24.172], [4.992, 1.688, 19.183], [1.401, 7.047, 22.786], [4.898, 1.802, 22.781], [4.9, 7.049, 22.783], [3.147, 9.807, 24.535], [0.978, 1.893, 15.2], [1.326, 6.552, 20.058], [3.739, 9.638, 18.538], [7.384, 7.339, 14.388], [7.098, 3.17, 20.367], [5.499, 7.16, 18.136], [10.148, 7.369, 24.601], [3.15, 5.93, 23.078], [2.935, 6.932, 18.682], [1.31, 2.933, 20.439], [10.044, 5.917, 20.957], [8.491, 0.405, 18.751], [6.649, 5.933, 23.075], [4.881, 9.755, 14.736], [10.153, 2.117, 24.595], [0.8, 10.444, 17.247], [8.4, 8.521, 24.173], [4.657, 4.674, 19.201], [8.405, 4.525, 22.595], [1.404, 1.801, 22.776], [1.395, 9.773, 22.588], [3.243, 8.763, 15.335], [6.652, 9.813, 24.544], [0.42, 8.292, 20.043], [4.905, 9.774, 22.589], [10.154, 4.559, 24.552], [2.077, 1.46, 16.777], [3.15, 2.113, 24.601], [6.724, 0.543, 20.956], [9.698, 3.202, 20.345], [4.895, 4.523, 22.596], [4.899, 3.266, 24.176], [10.245, 0.775, 20.931], [6.65, 4.56, 24.546], [4.875, 6.624, 20.002], [3.906, 8.07, 17.225], [10.154, 3.581, 15.402], [3.143, 2.971, 21.092], [8.398, 7.05, 22.784], [10.152, 0.682, 23.068], [6.65, 2.12, 24.597], [1.4, 8.517, 24.173], [6.65, 0.684, 23.069], [3.152, 7.367, 24.604], [10.149, 9.811, 24.543], [8.401, 1.801, 22.781], [3.387, 3.184, 17.066], [3.149, 0.305, 20.998], [1.402, 3.266, 24.174], [1.4, 4.522, 22.593], [3.954, 0.809, 16.01], [7.702, 2.2, 10.271], [6.644, 5.087, 13.046], [5.268, 2.285, 16.951], [6.887, 6.776, 16.431], [9.245, 0.369, 16.808], [7.429, 8.039, 11.972], [9.369, 2.439, 16.836], [8.513, 2.291, 13.983], [9.274, 5.316, 16.087], [9.167, 6.395, 12.813], [2.724, 3.49, 11.698], [6.683, 5.93, 20.89], [10.402, 0.625, 13.156], [1.398, 10.157, 19.738], [2.258, 6.388, 14.205], [3.543, 6.194, 16.297], [8.262, 8.393, 20.259]]}, "structure_after_r2SCAN": {"cell_angstrom": [10.5, 10.5, 30.0], "elements": "O O Si O O O O O O Si Si O Si Si Si O O O Si O O O Si O O O Si Si O O Si O O O Si O Si O O Si O O O O O Si O Si O Si Si O O Si Si Si O O O O O Si O O O O Si Si O O O O Hf Hf O Hf O O Hf O Hf O O Hf Hf O Hf O Hf O O O O O O Hf O O O O O Hf O Hf O O Hf Hf O O Hf O O O O O O O O O Hf O O O O Hf O O Hf Hf Hf O O Hf O Hf Hf O O O O O Hf O O O Ba Bi Bi Bi O O O O O O O Ba Bi Ba O Ba", "tags": "100001000111110101000100000111101001000111011101100111001001000100101010111212121111222121222211111122111121212122212122121122121111222222221122111111111111111111", "positions_angstrom": [[5.078, 4.293, 10.359], [2.27, 1.735, 8.586], [4.449, 5.534, 6.388], [8.019, 7.15, 5.396], [8.524, 3.012, 6.62], [1.477, 3.77, 9.591], [5.318, 6.712, 5.648], [0.569, 9.319, 8.836], [6.514, 10.289, 7.886], [3.308, 0.828, 9.646], [8.36, 7.665, 13.147], [5.806, 8.581, 9.921], [6.967, 1.779, 13.906], [1.594, 2.636, 10.734], [6.81, 8.898, 8.704], [0.083, 4.083, 13.201], [5.598, 1.404, 6.023], [8.34, 9.042, 9.302], [6.651, 0.181, 6.288], [6.735, 7.722, 7.594], [9.37, 0.597, 8.04], [6.251, 2.141, 12.356], [8.494, 4.187, 7.733], [1.124, 5.967, 8.511], [9.398, 8.479, 7.087], [2.342, 7.92, 7.365], [1.857, 1.486, 6.998], [9.078, 2.954, 10.227], [4.852, 1.185, 10.151], [9.531, 8.682, 13.423], [9.851, 5.011, 12.143], [7.057, 4.287, 8.433], [6.503, 0.311, 14.404], [2.818, 5.676, 6.294], [5.484, 4.293, 8.778], [0.389, 5.875, 17.697], [4.62, 2.615, 6.521], [8.17, 0.663, 5.851], [8.886, 5.684, 7.317], [6.248, 8.931, 11.481], [2.271, 1.123, 10.891], [2.915, 5.783, 10.437], [1.88, 10.378, 6.766], [5.092, 8.965, 12.582], [10.455, 2.234, 10.861], [1.454, 5.343, 9.924], [4.791, 5.529, 7.984], [9.389, 5.67, 17.182], [6.92, -0.087, 11.273], [1.972, 9.331, 8.0], [1.638, 6.504, 7.045], [8.741, 4.186, 11.235], [1.478, 1.384, 18.393], [3.752, 4.696, 11.328], [9.27, 1.555, 6.716], [6.573, 7.714, 5.974], [0.389, 5.714, 11.083], [0.367, 1.914, 6.439], [4.869, 4.063, 5.789], [6.292, 2.938, 14.804], [4.868, 2.918, 8.122], [9.285, 6.987, 6.434], [3.149, 9.836, 8.992], [4.204, 5.319, 12.69], [9.59, 3.572, 8.761], [6.321, 9.27, 5.501], [6.368, 1.375, 10.937], [9.541, 9.507, 8.343], [1.234, 4.063, 15.85], [3.066, 2.214, 6.201], [1.454, 4.021, 19.038], [0.346, 6.641, 6.043], [4.755, 2.726, 20.172], [8.205, 0.923, 19.964], [8.585, 7.139, 17.033], [2.936, 0.002, 22.68], [2.931, 5.63, 20.679], [8.186, 9.094, 22.201], [4.625, 9.732, 19.809], [6.435, 6.689, 24.214], [2.526, 4.484, 17.294], [5.322, 7.888, 19.91], [5.717, 8.347, 16.167], [8.212, 4.118, 20.037], [9.936, 5.25, 22.691], [2.932, 3.876, 24.165], [8.189, 2.585, 23.787], [8.375, 4.92, 18.233], [4.687, 7.837, 23.785], [4.781, 1.139, 18.871], [1.187, 6.366, 22.399], [4.685, 1.12, 22.394], [4.686, 6.368, 22.396], [2.934, 9.126, 24.148], [1.006, 1.491, 14.917], [1.118, 5.978, 19.746], [3.522, 9.19, 18.13], [7.174, 7.426, 14.208], [6.892, 2.542, 19.948], [5.4, 6.479, 17.824], [9.934, 6.688, 24.214], [2.936, 5.249, 22.691], [2.828, 6.438, 18.412], [1.137, 2.404, 20.064], [9.849, 5.264, 20.573], [8.306, -0.159, 18.319], [6.435, 5.252, 22.688], [4.993, 9.361, 14.628], [9.94, 1.435, 24.208], [0.685, 9.903, 16.774], [8.186, 7.84, 23.786], [4.39, 4.064, 18.795], [8.191, 3.844, 22.208], [1.19, 1.12, 22.389], [1.182, 9.091, 22.201], [3.335, 8.312, 15.068], [6.438, 9.132, 24.157], [0.223, 7.712, 19.78], [4.691, 9.092, 22.202], [9.941, 3.878, 24.165], [2.047, 0.869, 16.49], [2.936, 1.432, 24.214], [6.527, -0.115, 20.555], [9.505, 2.554, 19.964], [4.682, 3.842, 22.208], [4.685, 2.585, 23.789], [9.978, 0.065, 20.551], [6.436, 3.878, 24.159], [4.673, 6.033, 19.7], [3.844, 7.569, 16.965], [10.126, 3.136, 15.157], [2.958, 2.329, 20.74], [8.185, 6.369, 22.397], [9.938, 0.0, 22.681], [6.436, 1.438, 24.21], [1.186, 7.835, 23.786], [6.436, 0.003, 22.682], [2.938, 6.686, 24.217], [9.935, 9.13, 24.156], [8.187, 1.12, 22.394], [3.285, 2.654, 16.713], [2.894, -0.35, 20.608], [1.189, 2.584, 23.787], [1.186, 3.84, 22.206], [4.0, 0.365, 15.707], [7.682, 2.08, 10.136], [6.581, 4.838, 13.111], [5.212, 1.872, 16.77], [6.79, 6.413, 16.187], [9.133, -0.127, 16.401], [7.482, 7.928, 11.771], [9.33, 1.947, 16.529], [8.582, 1.988, 13.744], [9.178, 4.878, 15.762], [9.004, 6.16, 12.86], [2.706, 3.441, 11.665], [6.451, 5.25, 20.507], [10.514, 0.296, 12.882], [1.137, 9.564, 19.38], [2.026, 6.074, 14.102], [3.448, 5.732, 16.022], [8.05, 7.802, 19.892]]}, "run_times": ["melt and quench of 2 cells with the learned potential PET-MAD, 64 runs (162 atoms): 2,281 to 5,493 s each on 4 vCPUs (AMD EPYC, Intel Xeon).", "r²SCAN relaxation, 128 runs (162 atoms): 98 to 1,058 s each on 16 vCPUs (AMD EPYC, Intel Xeon).", "HSE06 single point, 4 runs (162 atoms): 398 to 1,083 s each on 16 vCPUs (AMD EPYC, Intel Xeon)."]}